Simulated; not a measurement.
{"formula": "CuMn5Te8", "space_group": "F-43m", "property": "electric field gradients and quadrupole couplings", "method": {"name": "r²SCAN+rVV10", "program": "dft", "known_error": "In our tests on 74 crystals, none a known magnet or with a U, 83 quadrupole couplings lay typically 10% from the measured ones, but small ones can be far off, and in four salts with nearly degenerate d orbitals Fe's Mössbauer splittings were mostly 1.6 to 3 times too large."}, "notes": ["The gradients are for atoms at rest. Vzz is the tensor's principal value of largest size. A coupling is the size of eQVzz/h, for the isotope's tabulated quadrupole moment Q (Stone, IAEA, INDC(NDS)-0833, 2021). A site's number counts its element's sites in the structure's order.", "Spin–orbit coupling is left out, which can move the gradients at and beside Te. In our tests it moved some heavy elements' by next to nothing, and Bi's in Bi₂Se₃ by over half.", "The gradients are those of the magnetic state, whose order, uneven filling of the orbitals or slight distortion can give a site a gradient or an asymmetry that the structure's symmetry forbids. Where it makes a site's atoms differ, the largest is given. An NQR line leaves out the hyperfine field of that order, which would split it.", "The remaining notes are on the crystal's structure and ground state.", "r²SCAN+rVV10 can give a metal moments that are too large, or that the real one lacks, and can choose the wrong order.", "r²SCAN's large moments on Mn made several metals' volumes over 5% too large in our tests."], "caution": "Some of these results are doubtful; see the notes after them.", "structure": {"cell": {"a": 11.418}, "sites": [["Cu", "4a", 0, 0, 0], ["Mn", "4c", 0.25, 0.25, 0.25], ["Mn", "16e", 0.628, 0.628, 0.628], ["Te", "16e", 0.3836, 0.3836, 0.3836], ["Te", "16e", 0.8703, 0.8703, 0.8703]], "relaxed_in": "r²SCAN+rVV10", "starting_structure": "a calculated one from the Alexandria database"}, "values": {"sites": {"Cu": {"Vzz_1e21_V_per_m2": 0.0}, "Mn1": {"Vzz_1e21_V_per_m2": 0.0}, "Mn2": {"Vzz_1e21_V_per_m2": 0.23, "asymmetry": 0.0, "Vzz_axis": "along ⟨111⟩", "isotope": "55Mn", "quadrupole_coupling_size_MHz": 1.86, "highest_NQR_line_MHz": 0.559}, "Te1": {"Vzz_1e21_V_per_m2": -1.82, "asymmetry": 0.0}, "Te2": {"Vzz_1e21_V_per_m2": 3.07, "asymmetry": 0.0}}}, "ground_state": {"method": "r²SCAN+rVV10", "program": "dft", "energy_above_hull_meV_per_atom": 27, "magnetic_order": "ferromagnetic"}, "notes_on_the_results": {"notes": ["By Löwdin's projections, Mn2's d orbitals hold 5.42 electrons, and dxy + dx²−y² − (dxz + dyz)/2 − dz² is +0.01, with z along the axis of Vzz. These counts move charge from anions to cations, so they compare only between sites with like neighbours, and to about 0.03 electron. A positive imbalance makes Vzz more positive, but uneven p orbitals, which aren't counted, often outweigh it.", "At Te1 and Te2, a coarser mesh of k-points may change the gradient by up to a quarter, or by 0.04 × 10²¹ V/m² where it is small.", "The remaining notes are on the crystal's structure and ground state.", "The Mn ions lie on a symmetry axis and, by a rough count from the net moment, may have their d level partly filled, and no run started from a Jahn–Teller distortion that alternates from ion to ion. So r²SCAN+rVV10 could have missed a gap that needs such a distortion, or an order of the orbitals or charges."]}, "run_times": {"this_property": ["r²SCAN+rVV10 single point with electric field gradients, 2 runs (14 atoms, spin-polarised): 50 s (6×6×6 k-mesh) and 70 s (8×8×8 k-mesh) on 16 vCPUs (AMD EPYC).", "r²SCAN+rVV10 single point (14 atoms, 6×6×6 k-mesh, spin-polarised): 47 s on 16 vCPUs (AMD EPYC).", "Together these used 45 vCPU-minutes."]}}